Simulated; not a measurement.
{"formula": "BeTe", "space_group": "F-43m", "property": "relaxed structure and ground state", "method": {"name": "PBE", "program": "dft", "in_general": "The crystal is relaxed with density functional theory in a plane-wave PAW code, using PBE, a GGA functional, with spin. DFT starts from a learned potential's guess (PET-MAD or PET-OMat) where that lies near the starting structure, and from the starting structure too where the guess goes far. A few collinear magnetic orders are tried wherever a moment survives, and the relaxation keeps the starting symmetry unless such an order lowers it. All this is at 0 K, for perfectly ordered crystals, without zero-point energy, spin–orbit coupling, a Hubbard U or long-range dispersion forces.", "caveats": ["Spin–orbit coupling, which is left out, may narrow this gap. In our tests on 257 tellurides, pooled over methods from PBE and r²SCAN to hybrids and G₀W₀, it took 0.2 eV off the gap in the median, and up to 0.6."]}, "values": {"volume_Å3_per_atom": 22.73, "density_g_per_cm3": 4.99, "formation_energy_eV_per_atom": -0.361, "band_gap_eV": 2.03, "least_direct_gap_eV": 3.64, "magnetic_order": "none"}, "structure": {"cell": {"a": 5.665}, "sites": [["Be", "4a", 0, 0, 0], ["Te", "4c", 0.25, 0.25, 0.25]], "relaxed_in": "PBE", "starting_structure": "a calculated one from the Materials Project", "before_relaxation": {"space_group": "F-43m", "cell": {"a": 5.663}, "sites": [["Be", "4a", 0, 0, 0], ["Te", "4c", 0.25, 0.25, 0.25]]}}, "notes_on_the_results": {"notes": ["Relaxed BeTe: space group F-43m, 2 atoms in the primitive cell, 22.73 Å³ per atom, 4.99 g/cm³", "Neighbours: Be has 4 Te at 2.45 Å [BeTe₄ tetrahedron]. Te has 4 Be at 2.45 Å.", "Formation energy: −0.361 eV per atom, from hcp Be (space group P6_3/mmc) and trigonal Te (space group P3_121).", "Magnetism: no moments survive from a start with parallel spins.", "Band gap (PBE): 2.03 eV, indirect, from Γ to X. The least direct gap is 3.64 eV, at Γ. Spin–orbit coupling, which is left out, may narrow this gap. In our tests on 257 tellurides, pooled over methods from PBE and r²SCAN to hybrids and G₀W₀, it took 0.2 eV off the gap in the median, and up to 0.6."]}, "run_times": {"this_calculation": ["PBE single point, 2 runs (2 atoms): 1 s (9×9×9 k-mesh) and 2 s (6×6×6 k-mesh, spin-polarised) on 4 vCPUs (Intel Xeon).", "PBE relaxation (2 atoms, 6×6×6 k-mesh, 4 steps): 2 s on 4 vCPUs (Intel Xeon).", "PBE single point with band energies, 2 runs (2 atoms, 6×6×6 k-mesh): 1 s (bands at 52 k-points) and 1 s (bands at 5 k-points) on 4 vCPUs (Intel Xeon).", "Together these used 28 vCPU-seconds."]}}